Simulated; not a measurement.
{"step": "Mo(acac)2* + O* → Mo(CH3C(O)CHC(CH2)O)(acac)* + OH*", "abbreviations": {"acac": "acetylacetonate, C5H7O2"}, "face": "Mo(321)", "about": "Part of a network of reactions for the thermal atomic layer deposition of Mo on itself. The slab was cut from the crystal at rev-vdW-DF2's lattice (a = 3.149 Å), and is 8.2 Å thick, with its lowest 45% of atoms held. It has narrow (110) terraces, between close-packed steps. In rev-vdW-DF2's tests of this slab with Cl, CO and an adatom, a finer k-mesh than the energies' moved an energy of adsorption by up to 0.02 eV (0.9%), a wider cell (where the site was the same) by 0.010 eV (0.5%), and more held layers by 0.007 eV (0.4%), where the percentages are of those energies' mean size.", "method": "Plane-wave PAW DFT in our DFT code. rev-vdW-DF2 made the structures and vibrations, from starts that learned potentials proposed, and r²SCAN+rVV10, optB88-vdW and RPBE are single points on those structures. optB88-vdW is close kin to rev-vdW-DF2, so their agreement shows little, and RPBE has no dispersion, so it binds large fragments too weakly. A star marks what is adsorbed. Each fragment is alone in its cell on a clean face, where a film that grows is crowded and rough. Energies are electronic, with no zero-point energy unless they say so. The slab is Mo99, with its lowest 45 atoms held, in a cell of 1.67 nm² by 25 Å, with a dipole correction. Its k-mesh is 2×2 shifted for structures and 2×2 shifted for energies, which are extrapolated from a Gaussian smearing of 0.2 eV. Each energy had a search for lower electronic states. rev-vdW-DF2's also tested for a magnet, and the other methods have spin only where it found one. Wavenumbers are with the slab held still, so by the reduced mass the stretch of a bond to one of its atoms is too low, by up to about half where that atom is much the lighter. Reactants and products are each at their lowest found, and apart, from runs that aren't among those timed here. Atoms count as bonded within 1.22 times the sum of their covalent radii plus 0.1 Å, and hollows of different stacking aren't told apart.", "search": "The learned potential PET-MAD began 18 scans and 40 guesses with the bonds half made, and refined the lowest, which it also tried at 24 other places. Another learned potential climbed from 32 copies of the lowest tops. DFT tried 4 of the lowest paths, and a lower one may exist. Moves between sites and conformers are taken to be faster than the step. One calculator jumped between all these structures, which is the likely cause of any warning on its trajectory's energy.", "known_errors": ["Against 15 barriers of small molecules on Ru, Rh, Ir and NiAl, derived from measurements (three are those of functionals that match molecular beams, one of them RPBE), the mean absolute error was 0.41 eV (46% of the mean size) in rev-vdW-DF2, 0.50 (55%) in r²SCAN+rVV10, 0.35 (39%) in optB88-vdW and 0.16 (18%) in RPBE. On average rev-vdW-DF2 put the 7 from the gas 0.56 eV (77%) too low, the 5 splittings on the surface 0.29 eV (31%) too low and the 3 recombinations 0.28 eV (22%) too high. In rev-vdW-DF2, 29 differences between them of over 0.2 eV (0.87 on average) were 58% off, and 86% had the right sign. So rev-vdW-DF2 missed our pass mark (0.2 eV and 25%, with differences under 50% off and 85% right in sign). RPBE met it. Trends between faces are barely tested. No measured case had a halogen, a precursor or a large ligand, or was on Mo or a silicide.", "In all 26 whole reactions that were checked against tabulated enthalpies (of metal halides, carbonyls and RuO₄), all four methods put the way from the gaseous precursor to the film too far uphill, by a mean 1.6 to 1.9 eV a molecule (47% to 57% of the mean size). Their spread doesn't show this error, and how it's shared among the steps is unknown.", "A random 162 steps were searched again on PET-MAD alone, about three times as hard and from another seed. In rev-vdW-DF2 its top was over 0.1 eV lower (about 14% of a typical barrier) in 24, and that much higher in 11. Only 10 of the lower ones were converged saddles that lead to the products, and those were at most 0.5 eV lower.", "As a test of the program alone, VASP made r²SCAN+rVV10 single points on the same structures for 1099 steps of smaller fragments without spin. Its barriers differed from our DFT code's by a mean 0.004 eV (0.6% of their mean size), and by at most 0.03."], "outcome": "The top is a saddle that was converged on DFT's forces, with a negative curvature along its mode. DFT relaxations from its two sides gave the structures before and after it. Those could stop at 0.05 eV/Å, so either may be a shelf and no true minimum.", "reaction_energy_eV": {"rev-vdW-DF2": 0.31, "r²SCAN+rVV10": 0.34, "optB88-vdW": 0.43, "RPBE": 0.57, "range": "0.26 eV, 63% of their mean size (0.12 eV without RPBE)", "signs": "agree"}, "in_rev-vdW-DF2": {"apart": {"Mo(acac)2*": "Mo to 6 Mo; C to 1 Mo (×5); O to 2 Mo (×2); O to 1 Mo; O to 3 Mo", "O*": "O to 3 Mo", "Mo(CH3C(O)CHC(CH2)O)(acac)*": "Mo to 6 Mo; C to 2 Mo (×5); C to 1 Mo; O to 1 Mo (×4)", "OH*": "O to 2 Mo"}, "along_the_path": {"before": {"eV_against_the_top_on_the_structures_mesh": -0.93, "parting_C16–H18_Å": 1.1, "forming_H18–O30_Å": 2.44, "bonded": "Mo to 6 Mo; C to 1 Mo (×3); O to 1 Mo (×4); C to 2 Mo (×4); H to 1 Mo; O to 2 Mo"}, "top": {"eV_against_the_top_on_the_structures_mesh": 0.0, "parting_C16–H18_Å": 1.4, "forming_H18–O30_Å": 1.21, "bonded": "Mo to 6 Mo; C to 1 Mo (×3); O to 1 Mo (×4); C to 2 Mo (×3); H to 1 Mo; O to 2 Mo"}, "after": {"eV_against_the_top_on_the_structures_mesh": -0.23, "parting_C16–H18_Å": 2.02, "forming_H18–O30_Å": 0.99, "bonded": "Mo to 6 Mo; C to 1 Mo (×3); O to 1 Mo (×4); C to 2 Mo (×3); H to 1 Mo; O to 2 Mo"}}, "at_the_top": {"bonds_to_the_slab_Å": {"Mo1–Mo(s)": [2.58, 2.85, 2.87, 2.95, 3.05, 3.36], "C6–Mo(s)": [2.33], "O7–Mo(s)": [2.08], "C8–Mo(s)": [2.57], "C10–Mo(s)": [2.42, 2.57], "O15–Mo(s)": [2.06], "O21–Mo(s)": [2.21], "C22–Mo(s)": [2.42, 2.59], "C24–Mo(s)": [2.3, 2.52], "C25–Mo(s)": [2.54], "H26–Mo(s)": [2.1], "O29–Mo(s)": [2.07], "O30–Mo(s)": [2.01, 2.06]}, "own_bonds_Å": {"C2–C6": 1.53, "Mo1–O7": 2.05, "C6–O7": 1.45, "C6–C8": 1.49, "C8–C10": 1.42, "C10–C11": 1.51, "Mo1–O15": 2.1, "C10–O15": 1.41, "C16–H18": 1.4, "C16–C20": 1.41, "Mo1–O21": 2.07, "C20–O21": 1.35, "C20–C22": 1.47, "C22–C24": 1.53, "C24–C25": 1.52, "C25–H26": 1.15, "Mo1–O29": 2.12, "C24–O29": 1.42, "H18–O30": 1.21}, "bader_charge_e": -3.13, "bader_charges_e": {"Mo1": 1.16, "C2": 0.03, "C6": 0.2, "O7": -1.07, "C8": -0.14, "C10": 0.27, "C11": 0.03, "O15": -1.09, "C16": -0.15, "C20": 0.51, "O21": -1.15, "C22": -0.3, "C24": 0.2, "C25": -0.04, "O29": -1.07, "O30": -1.1}, "work_function_eV": {"clean": 4.46, "with_it": 3.85}, "d_band_centre_of_the_bonded_atoms_when_clean_eV": -0.18, "largest_move_of_a_slab_atom_Å": 0.16, "wavenumbers_cm-1": "1294i 70 93 113 118 136 152 164 169 178 182 198 205 218 222 238 245 264 274 280 295 303 314 339 346 369 429 434 439 452 493 498 508 515 534 538 574 592 626 665 673 711 748 775 810 841 893 902 909 957 962 971 984 999 1002 1009 1037 1068 1097 1118 1200 1217 1233 1241 1268 1302 1330 1351 1357 1374 1388 1392 1411 1414 1430 1473 1502 2401 2853 2902 2906 2920 2935 2958 3006 3006 3018 3030 3042 3096"}}, "notes": ["Whatever has over nine atoms other than H is in a wider cell than the rest. Each energy is taken against its own cell's clean slab."], "run_times": ["a search for a fragment's poses with the learned potential PET-MAD (128 atoms): 1,627 s on 16 vCPUs (AMD EPYC).", "a search for a step's saddles with the learned potential PET-MAD (129 atoms): 699 s on 16 vCPUs (AMD EPYC).", "rev-vdW-DF2 search for a saddle and its ends in our DFT code, with the learned potential PET-MAD choosing the steps, 2 runs (129 atoms): 1,409 to 5,141 s each on 16 vCPUs (AMD EPYC).", "rev-vdW-DF2 relaxation of a slab in our DFT code (99 atoms): 82 s on 16 vCPUs (AMD EPYC).", "rev-vdW-DF2 single point on a slab in our DFT code, with a search for lower electronic states, 3 runs (99 to 129 atoms): 57 to 800 s each on 16 vCPUs (AMD EPYC).", "r²SCAN+rVV10 single point on a slab in our DFT code, with a search for lower electronic states, 2 runs (99 to 129 atoms): 197 to 864 s each on 16 vCPUs (AMD EPYC, Intel Xeon).", "optB88-vdW single point on a slab in our DFT code, with a search for lower electronic states, 2 runs (99 to 129 atoms): 90 to 107 s each on 16 vCPUs (AMD EPYC).", "RPBE single point on a slab in our DFT code, with a search for lower electronic states, 2 runs (99 to 129 atoms): 51 to 89 s each on 16 vCPUs (AMD EPYC).", "searches for saddles and their ends with a learned potential, and not DFT (129 atoms): 11 s on one shared H100.", "a run of our DFT code that needed more memory, 5 runs (129 atoms): 235 to 2,790 s each on 16 vCPUs (AMD EPYC, Intel Xeon).", "rev-vdW-DF2 force constants of an adsorbate by finite differences in our DFT code, 5 runs (129 atoms): 1,180 to 3,126 s each on 32 vCPUs (AMD EPYC, Intel Xeon)."]}